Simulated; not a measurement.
{"formula": "Na5OsO6", "space_group": "C2/m", "property": "electric field gradients and quadrupole couplings", "method": {"name": "r²SCAN", "program": "dft", "known_error": "These runs use the DFT code's usual PAW data, as the ground state did."}, "notes": ["The gradients are for atoms at rest. Vzz is the tensor's principal value of largest size. A coupling is the size of eQVzz/h, for the isotope's tabulated quadrupole moment Q (Stone, IAEA, INDC(NDS)-0833, 2021). A site's number counts its element's sites in the structure's order.", "Spin–orbit coupling is left out, which can move the gradients at and beside Os. In our tests it moved some heavy elements' by next to nothing, and Bi's in Bi₂Se₃ by over half.", "We haven't compared a gradient at Os with measurement, so the known error doesn't cover it.", "The gradients are those of the magnetic state, whose order, uneven filling of the orbitals or slight distortion can give a site a gradient or an asymmetry that the structure's symmetry forbids. Where it makes a site's atoms differ, the largest is given. An NQR line leaves out the hyperfine field of that order, which would split it.", "The gradient at Os depends on how its open d shell is filled, which spin–orbit coupling, left out here, can change. In our tests on four salts of Fe with nearly degenerate d orbitals, the splittings were mostly 1.6 to 3 times too large.", "The remaining notes are on the crystal's structure and ground state.", "The magnetic orders were compared without spin–orbit coupling, which is strong on Os, and can change which is lowest.", "r²SCAN can choose the wrong magnetic order, or give one to a crystal that really has none."], "caution": "The crystal's structure or ground state is in some doubt; see the notes after the results.", "structure": {"cell": {"a": 5.637, "b": 9.681, "c": 5.546, "beta": 110.55}, "sites": [["Na", "2a", 0, 0, 0], ["Na", "4g", 0, 0.3234, 0], ["Na", "4h", 0, 0.1676, 0.5], ["Os", "2d", 0, 0.5, 0.5], ["O", "4i", 0.2998, 0, 0.7033], ["O", "8j", 0.2116, 0.3595, 0.717]], "relaxed_in": "r²SCAN", "starting_structure": "a calculated one from the Materials Project"}, "values": {"sites": {"Na1": {"Vzz_1e21_V_per_m2": 2.72, "asymmetry": 0.7, "isotope": "23Na", "quadrupole_coupling_size_MHz": 6.85, "highest_NQR_line_MHz": 3.69}, "Na2": {"Vzz_1e21_V_per_m2": -1.17, "asymmetry": 0.26, "isotope": "23Na", "quadrupole_coupling_size_MHz": 2.95, "highest_NQR_line_MHz": 1.49}, "Na3": {"Vzz_1e21_V_per_m2": 0.84, "asymmetry": 0.34, "isotope": "23Na", "quadrupole_coupling_size_MHz": 2.11, "highest_NQR_line_MHz": 1.08}, "Os": {"Vzz_1e21_V_per_m2": 14.0, "asymmetry": 0.11, "Vzz_axis": "towards a neighbouring O", "isotope": "189Os", "quadrupole_coupling_size_MHz": 291, "highest_NQR_line_MHz": 146}, "O1": {"Vzz_1e21_V_per_m2": 2.2, "asymmetry": 0.05, "isotope": "17O", "quadrupole_coupling_size_MHz": 1.36, "highest_NQR_line_MHz": 0.408}, "O2": {"Vzz_1e21_V_per_m2": 6.0, "asymmetry": 0.77, "isotope": "17O", "quadrupole_coupling_size_MHz": 3.71, "highest_NQR_line_MHz": 1.02}}}, "ground_state": {"method": "r²SCAN", "program": "dft", "energy_above_hull_meV_per_atom": 0, "magnetic_order": "antiferromagnetic"}, "notes_on_the_results": {"notes": ["By Löwdin's projections in the DFT code, Os's d orbitals hold 5.49 electrons, and dxy + dx²−y² − (dxz + dyz)/2 − dz² is +0.37, with z along the axis of Vzz. These counts move charge from anions to cations, so they compare only between sites with like neighbours, and to about 0.03 electron. A positive imbalance makes Vzz more positive, but uneven p orbitals, which aren't counted, often outweigh it.", "The remaining notes are on the crystal's structure and ground state.", "Without a U, the gap in r²SCAN of a compound with moments on an open d shell can be several times too narrow."]}, "run_times": {"this_property": ["r²SCAN single point with electric field gradients (24 atoms, 300 k-points, spin-polarised): 56 s on 16 vCPUs (Intel Xeon).", "r²SCAN single point (24 atoms, 300 k-points, spin-polarised): 64 s on 16 vCPUs (AMD EPYC).", "Together these used 32 vCPU-minutes."]}}